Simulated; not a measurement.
{"series": "Fluorite oxides with 3 Co on cation sites and 3 anion vacancies, in a cell of 32 formula units, stress-free", "what_changes": "the host", "about": "These values are gathered from the members' own records, and the series may have further members that aren't given here. A pair of members is compared in the methods that have both. The methods disagree on it if two put it in opposite orders, each by more than any stated margin, and it's otherwise too close to tell if one is within that margin. Signs are counted likewise. A percentage is null where the mean size is within the margin. Agreement between methods doesn't show that they're right.", "quantities": [{"quantity": "the monoclinic (P2₁/c) phase's energy over the polar phase's, in meV per formula unit", "methods_and_checks": ["DFT, from structures that the learned potential PET-MAD proposed. Each semilocal functional has its own relaxations, and any other method is a single point on those of r²SCAN+rVV10. The nearest checks against measurements follow, for r²SCAN+rVV10. The tetragonal phase's energy over the monoclinic's at 0 K, against the heats of that change in hot HfO2 and ZrO2: 28% too high on 2 values (mark 30%); the change is 98% off. This missed our marks. Whether the dopants with which one lab found a high remanent polarisation (Y, La, Sr, Ba, Nd, Sm and Er) favour polar over monoclinic HfO2, at 6.25%, more than those with a low one (Al, Ga, In, Mg, Co and Ni): 42 of 42 pairs go the right way. This met our marks. The order within either group wasn't tested. Which way HfO2's phases move with more Y, Sr, Ba, Mg or Ce, against experiment: 5 of 6 go the right way. This met our marks. The wrong one is Mg's."], "members": [{"member": "Hf0.5Zr0.5O2", "r²SCAN+rVV10": -34.8, "r²SCAN": -50.8, "PBEsol": -51.1, "LDA": -38.7, "HSE06": -60.7}, {"member": "HfO2", "r²SCAN+rVV10": -36.5, "r²SCAN": -53.4, "PBEsol": -53.1, "LDA": -41.7, "HSE06": -62.0}, {"member": "ZrO2", "r²SCAN+rVV10": -35.7, "r²SCAN": -48.9, "PBEsol": -47.4, "LDA": -34.5, "HSE06": -63.1}], "agreement": {"margin": 2.0, "all methods": {"on_each_member's_sign": {"agree": 3, "disagree": 0}, "on_each_pair's_order": {"agree": 0, "disagree": 1, "too_close_to_tell": 2}}, "r²SCAN against r²SCAN+rVV10": {"on_each_member's_sign": {"agree": 3, "disagree": 0}, "on_each_pair's_order": {"agree": 0, "disagree": 0, "too_close_to_tell": 3}, "mean_difference": -15.4, "mean_absolute_difference_as_percent_of_the_mean_size": 43.1, "mean_absolute_difference_in_changes_between_members_as_percent_of_their_mean_size": null}, "PBEsol against r²SCAN+rVV10": {"on_each_member's_sign": {"agree": 3, "disagree": 0}, "on_each_pair's_order": {"agree": 0, "disagree": 0, "too_close_to_tell": 3}, "mean_difference": -14.9, "mean_absolute_difference_as_percent_of_the_mean_size": 41.7, "mean_absolute_difference_in_changes_between_members_as_percent_of_their_mean_size": null}, "LDA against r²SCAN+rVV10": {"on_each_member's_sign": {"agree": 3, "disagree": 0}, "on_each_pair's_order": {"agree": 0, "disagree": 0, "too_close_to_tell": 3}, "mean_difference": -2.63, "mean_absolute_difference_as_percent_of_the_mean_size": 9.6, "mean_absolute_difference_in_changes_between_members_as_percent_of_their_mean_size": null}, "HSE06 against r²SCAN+rVV10": {"on_each_member's_sign": {"agree": 3, "disagree": 0}, "on_each_pair's_order": {"agree": 0, "disagree": 0, "too_close_to_tell": 3}, "mean_difference": -26.3, "mean_absolute_difference_as_percent_of_the_mean_size": 73.6, "mean_absolute_difference_in_changes_between_members_as_percent_of_their_mean_size": null}}}, {"quantity": "the tetragonal (P4₂/nmc) phase's energy over the polar phase's, in meV per formula unit", "methods_and_checks": ["DFT, from structures that the learned potential PET-MAD proposed. Each semilocal functional has its own relaxations, and any other method is a single point on those of r²SCAN+rVV10. The nearest checks against measurements follow, for r²SCAN+rVV10. The tetragonal phase's energy over the monoclinic's at 0 K, against the heats of that change in hot HfO2 and ZrO2: 28% too high on 2 values (mark 30%); the change is 98% off. This missed our marks. Whether the dopants with which one lab found a high remanent polarisation (Y, La, Sr, Ba, Nd, Sm and Er) favour polar over monoclinic HfO2, at 6.25%, more than those with a low one (Al, Ga, In, Mg, Co and Ni): 42 of 42 pairs go the right way. This met our marks. The order within either group wasn't tested. Which way HfO2's phases move with more Y, Sr, Ba, Mg or Ce, against experiment: 5 of 6 go the right way. This met our marks. The wrong one is Mg's."], "members": [{"member": "Hf0.5Zr0.5O2", "r²SCAN+rVV10": -23.3, "r²SCAN": -20.8, "PBEsol": -27.8, "LDA": -36.7, "HSE06": -21.3}, {"member": "HfO2", "note": "Its own record lists a doubt. The cell that is listed as tetragonal is so only on average. It has distorted with the cell's own period, and only 39% of the Hf and Zr that could have eight bonds keep them. An undistorted tetragonal phase would lie higher.", "r²SCAN+rVV10": -25.1, "r²SCAN": -22.9, "PBEsol": -30.2, "LDA": -37.5, "HSE06": -25.8}, {"member": "ZrO2", "r²SCAN+rVV10": -39.7, "r²SCAN": -31.9, "PBEsol": -35.9, "LDA": -54.1, "HSE06": -33.3}], "agreement": {"margin": 2.0, "all methods": {"on_each_member's_sign": {"agree": 3, "disagree": 0}, "on_each_pair's_order": {"agree": 2, "disagree": 0, "too_close_to_tell": 1}}, "r²SCAN against r²SCAN+rVV10": {"on_each_member's_sign": {"agree": 3, "disagree": 0}, "on_each_pair's_order": {"agree": 2, "disagree": 0, "too_close_to_tell": 1}, "mean_difference": 4.17, "mean_absolute_difference_as_percent_of_the_mean_size": 14.2, "mean_absolute_difference_in_changes_between_members_as_percent_of_their_mean_size": 34.1}, "PBEsol against r²SCAN+rVV10": {"on_each_member's_sign": {"agree": 3, "disagree": 0}, "on_each_pair's_order": {"agree": 2, "disagree": 0, "too_close_to_tell": 1}, "mean_difference": -1.93, "mean_absolute_difference_as_percent_of_the_mean_size": 15.2, "mean_absolute_difference_in_changes_between_members_as_percent_of_their_mean_size": 54.3}, "LDA against r²SCAN+rVV10": {"on_each_member's_sign": {"agree": 3, "disagree": 0}, "on_each_pair's_order": {"agree": 2, "disagree": 0, "too_close_to_tell": 1}, "mean_difference": -13.4, "mean_absolute_difference_as_percent_of_the_mean_size": 45.6, "mean_absolute_difference_in_changes_between_members_as_percent_of_their_mean_size": 12.2}, "HSE06 against r²SCAN+rVV10": {"on_each_member's_sign": {"agree": 3, "disagree": 0}, "on_each_pair's_order": {"agree": 2, "disagree": 0, "too_close_to_tell": 1}, "mean_difference": 2.57, "mean_absolute_difference_as_percent_of_the_mean_size": 10.3, "mean_absolute_difference_in_changes_between_members_as_percent_of_their_mean_size": 43.3}}}, {"quantity": "the polar phase's gap, in eV", "methods_and_checks": ["DFT, from structures that the learned potential PET-MAD proposed. Each semilocal functional has its own relaxations, and any other method is a single point on those of r²SCAN+rVV10. The gap counts a defect's level. The nearest checks against measurements follow. The HSE06 gap, against a film of Hf0.5Zr0.5O2: 6% too high on 1 value (mark 10%). This met our marks."], "members": [{"member": "Hf0.5Zr0.5O2", "r²SCAN+rVV10": 1.39, "r²SCAN": 1.45, "PBEsol": 0.17, "LDA": 0.02, "HSE06": 3.77}, {"member": "HfO2", "r²SCAN+rVV10": 1.35, "r²SCAN": 1.4, "PBEsol": 0.11, "LDA": 0.01, "HSE06": 3.76}, {"member": "ZrO2", "r²SCAN+rVV10": 1.88, "r²SCAN": 1.89, "PBEsol": 0.42, "LDA": 0.08, "HSE06": 4.15}], "agreement": {"margin": 0.03, "all methods": {"on_each_member's_sign": {"agree": 1, "disagree": 0, "too_close_to_tell": 2}, "on_each_pair's_order": {"agree": 2, "disagree": 0, "too_close_to_tell": 1}}, "r²SCAN against r²SCAN+rVV10": {"on_each_member's_sign": {"agree": 3, "disagree": 0}, "on_each_pair's_order": {"agree": 3, "disagree": 0}, "mean_difference": 0.04, "mean_absolute_difference_as_percent_of_the_mean_size": 2.6, "mean_absolute_difference_in_changes_between_members_as_percent_of_their_mean_size": 9.4}, "PBEsol against r²SCAN+rVV10": {"on_each_member's_sign": {"agree": 3, "disagree": 0}, "on_each_pair's_order": {"agree": 3, "disagree": 0}, "mean_difference": -1.31, "mean_absolute_difference_as_percent_of_the_mean_size": 84.8, "mean_absolute_difference_in_changes_between_members_as_percent_of_their_mean_size": 45.3}, "LDA against r²SCAN+rVV10": {"on_each_member's_sign": {"agree": 1, "disagree": 0, "too_close_to_tell": 2}, "on_each_pair's_order": {"agree": 2, "disagree": 0, "too_close_to_tell": 1}, "mean_difference": -1.5, "mean_absolute_difference_as_percent_of_the_mean_size": 97.6, "mean_absolute_difference_in_changes_between_members_as_percent_of_their_mean_size": 86.8}, "HSE06 against r²SCAN+rVV10": {"on_each_member's_sign": {"agree": 3, "disagree": 0}, "on_each_pair's_order": {"agree": 2, "disagree": 0, "too_close_to_tell": 1}, "mean_difference": 2.35, "mean_absolute_difference_as_percent_of_the_mean_size": 152.8, "mean_absolute_difference_in_changes_between_members_as_percent_of_their_mean_size": 26.4}}}]}